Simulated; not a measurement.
{"material": "ZrO2 with Sr on 3.12% of the cation sites and compensating vacancies on 1.56% of the O sites, stress-free", "series": ["Fluorite oxides with 1 Sr on cation sites and 1 anion vacancy, in a cell of 32 formula units, stress-free: the host changes", "ZrO2 with 1 X on cation sites and 1 anion vacancy, in a cell of 32 formula units, stress-free: the element X changes", "ZrO2 with n Sr on cation sites and n anion vacancies, in a cell of 32 formula units, stress-free: the number n changes"], "method": "Plane-wave PAW DFT in our DFT code, with static nuclei, in a neutral periodic cell of 32 formula units, Zr31SrO63. Structures were searched with the learned potential PET-MAD, which also proposed the steps, and relaxed on r²SCAN+rVV10's forces at the k-point (¼, ¼, ¼). Values in r²SCAN, PBEsol and LDA are each relaxed again in that functional, on its own lattice, and HSE06's are single points on the r²SCAN+rVV10 structures. Energies, gaps and charges are taken on four k-points that include Γ, after a search for lower electronic states, which also tries spin in the main method, and in the others if the gap is narrow. A gap is between the last filled and the first empty level there, a defect's included. The smooth cutoff is centred at 570 eV, or 510 eV in HSE06. The cell's edges are free and its angles held. The polar phase's long axis is a, its polar and spacer layers alternate along b, and its polar axis is c. Space groups are those of the pure oxides. The starting state was tested for a plateau by relaxing its atoms further, towards 0.001 eV/Å, and then its cell if they moved, and any fall of over 0.5 meV per formula unit was kept. The reversed states and any minimum on a route weren't tested so. The cations are in one fixed quasi-random arrangement. Coordinations are Hoppe's effective ones, with their weighted bond lengths. The dopants' and vacancies' sites aren't searched again in the reversed state, so it can differ in energy. Uniform reversal is a climbing elastic band on which the rows of anions along c are held in step, as is the ions' net shift along a and b. The atoms are otherwise free. A barrier is its top over the starting state. That top wasn't tested for a second unstable direction, so a lower way may lie beside it. The polarisation is half the charge that a reversal moves along c, by Berry phases. Those phases, and the images' and the reversed state's energies, are at (¼, ¼, ¼). The steepest slope is the field along c at which the band's own path would run downhill throughout. Nothing is relaxed in a field, so it only estimates the intrinsic coercive field. Real films switch by nuclei and moving walls, at lower fields. The free path holds no atoms, and its barrier depends on the cell's size. It was searched with PET-MAD, on which its way between the saddles rests. The other methods have only the saddle that is highest in the main one.", "known_errors": ["The checks against measurements give mean differences, for r²SCAN+rVV10 unless another method is named. Our marks were set beforehand. A value's is in brackets, and changes between compositions or stresses have to be within 50% of their size, with 80% going the right way.", "The polarisation by the tetragonal route, against spontaneous ones inferred from Y-doped HfO2 films: 12% off on 3 values (mark 20%). This met our marks.", "That polarisation, against √3 times the remanent one of (111) HfO2 films with Ce, Y or Zr: 2.1 times as large on 5 values (mark 20%); the changes are 46% off; 2 of 2 go the right way. This missed our marks. A remanent value counts only the part of a film that is polar and switches.", "The steepest slope of a uniform reversal's energy against its polarisation, on the route where it's least, against the coercive fields along c of (111) HfO2 films with Ce, Y or Zr: 7.7 times as large on 5 values (mark 50%). This missed our marks. Films switch by nuclei and moving walls.", "Barriers have no measured values. Other dopants weren't checked, nor the effects of vacancies or strain.", "VASP's r²SCAN+rVV10 differs by 4% on 22 barriers (of 74 meV per formula unit on average).", "In undoped crystals, on 24 barriers (of 106 meV per formula unit on average), the differences from the RPA are 5% for r²SCAN+rVV10, 7% for r²SCAN, 5% for PBEsol, 9% for LDA and 12% for HSE06.", "The free path is searched twice, the second time harder, and the lower sound one is kept. ", "Our DFT code warns that the Berry phases' mesh is coarse, but 2×2×4 k-points changed 15 polarisations by 0.3% at most.", "Another quasi-random arrangement of the dopants changed 48 uniform barriers by 11% on average, and 37 meV per formula unit at most."], "doubts": ["Some of these results are doubtful; see the notes after them."], "starting_state": {"r²SCAN+rVV10": {"a_b_c_A": [5.281, 5.066, 5.106], "volume_per_cation_site_A3": 34.15, "by_element": {"Sr": {"coordination": 6.3, "bond_A": 2.443, "bader_charge_e": 1.59}, "Zr": {"coordination": 6.6, "bond_A": 2.143, "bader_charge_e": 2.69}, "O": {"coordination": 3.3, "bond_A": 2.144, "bader_charge_e": -1.35}}, "mean_anion_shifts_from_fluorite_A": {"tetragonal_along_a": 0.351, "polar_along_c": 0.281, "antipolar_along_c": 0.276}}, "gap_eV": {"r²SCAN+rVV10": 3.96, "HSE06": 5.07}}, "uniform_reversal": {"by the tetragonal structure": {"motion": "The threefold oxygens go back through their fluorite sites, and the same layers end polar.", "barrier_meV_per_formula_unit": {"r²SCAN+rVV10": 37.8, "r²SCAN": 36.4, "PBEsol": 35.9, "LDA": 33.3, "HSE06": 34.9}, "polarisation_uC_per_cm2": {"r²SCAN+rVV10": 48.0, "r²SCAN": 46.2, "PBEsol": 48.8, "LDA": 50.3}, "steepest_slope_as_a_field_there_and_back_MV_per_cm": {"r²SCAN+rVV10": [8.3, 4.5], "r²SCAN": [8.0, 4.5], "PBEsol": [8.0, 4.9], "LDA": [7.5, 6.4]}, "reversed_state's_energy_meV_per_formula_unit": {"r²SCAN+rVV10": 25.5, "r²SCAN": 23.6, "PBEsol": 22.4, "LDA": 23.3}, "r²SCAN+rVV10": {"tetragonal_minimum": "yes", "anions'_mean_travel_against_the_cations_A": 0.527, "effective_charge_of_an_anion_over_that_travel_e": -1.97, "images": {"charge_switched_uC_per_cm2": [0.0, 6.4, 12.8, 19.7, 27.0, 36.8, 46.8, 58.3, 67.4, 76.1, 83.0, 89.6, 96.0], "energy_meV_per_formula_unit": [0.0, 5.1, 16.1, 25.9, 29.2, 23.7, 18.3, 24.0, 33.3, 37.7, 35.1, 29.0, 25.5], "largest_force_left_eV_per_A": 0.04}}, "top": {"r²SCAN+rVV10": {"a_b_c_A": [5.249, 5.105, 5.113], "volume_per_cation_site_A3": 34.25, "by_element": {"Sr": {"coordination": 6.6, "bond_A": 2.412, "bader_charge_e": 1.59}, "Zr": {"coordination": 6.3, "bond_A": 2.137, "bader_charge_e": 2.69}, "O": {"coordination": 3.2, "bond_A": 2.141, "bader_charge_e": -1.35}}, "mean_anion_shifts_from_fluorite_A": {"tetragonal_along_a": 0.301, "polar_along_c": -0.13, "antipolar_along_c": -0.105}}, "gap_eV": {"r²SCAN+rVV10": 4.17, "HSE06": 5.28}}}, "with the layers changing roles": {"motion": "The spacer layers turn polar as the polar ones turn into spacers. Halfway is the Pbcn structure, or the tetragonal one where the antipolar shift vanishes.", "barrier_meV_per_formula_unit": {"r²SCAN+rVV10": 44.1, "r²SCAN": 42.1, "PBEsol": 42.5, "LDA": 41.0, "HSE06": 41.7}, "polarisation_uC_per_cm2": {"r²SCAN+rVV10": 48.6, "r²SCAN": 46.5, "PBEsol": 49.2, "LDA": 51.2}, "steepest_slope_as_a_field_there_and_back_MV_per_cm": {"r²SCAN+rVV10": [8.7, 7.2], "r²SCAN": [8.5, 7.0], "PBEsol": [8.6, 7.1], "LDA": [8.4, 6.5]}, "reversed_state's_energy_meV_per_formula_unit": {"r²SCAN+rVV10": 21.4, "r²SCAN": 19.7, "PBEsol": 20.6, "LDA": 22.6}, "antipolar_shift_near_halfway_A": {"r²SCAN+rVV10": 0.02, "r²SCAN": 0.02, "PBEsol": 0.02, "LDA": 0.01}, "r²SCAN+rVV10": {"anions'_mean_travel_against_the_cations_A": 0.534, "effective_charge_of_an_anion_over_that_travel_e": -1.97, "images": {"charge_switched_uC_per_cm2": [0.0, 5.7, 11.4, 17.4, 24.0, 31.2, 39.0, 49.3, 58.8, 66.9, 73.9, 80.1, 86.1, 91.7, 97.2], "energy_meV_per_formula_unit": [0.0, 4.1, 13.5, 24.3, 31.9, 33.5, 29.3, 25.4, 30.5, 39.7, 44.0, 41.2, 33.3, 25.1, 21.4], "largest_force_left_eV_per_A": 0.07}}, "top": {"r²SCAN+rVV10": {"a_b_c_A": [5.25, 5.106, 5.113], "volume_per_cation_site_A3": 34.26, "by_element": {"Sr": {"coordination": 6.7, "bond_A": 2.425, "bader_charge_e": 1.59}, "Zr": {"coordination": 6.3, "bond_A": 2.136, "bader_charge_e": 2.69}, "O": {"coordination": 3.2, "bond_A": 2.139, "bader_charge_e": -1.35}}, "mean_anion_shifts_from_fluorite_A": {"tetragonal_along_a": 0.301, "polar_along_c": -0.116, "antipolar_along_c": 0.115}}, "gap_eV": {"r²SCAN+rVV10": 4.16, "HSE06": 5.27}}}, "across the cation planes": {"motion": "The threefold oxygens go on through a plane of cations, by the Pbcm structure. That moves charge the opposite way to the other two routes.", "barrier_meV_per_formula_unit": {"r²SCAN+rVV10": 128.0, "r²SCAN": 139.6, "PBEsol": 132.7, "LDA": 130.2, "HSE06": 159.2}, "polarisation_uC_per_cm2": {"r²SCAN+rVV10": 64.5, "r²SCAN": 65.9, "PBEsol": 64.6, "LDA": 64.6}, "steepest_slope_as_a_field_there_and_back_MV_per_cm": {"r²SCAN+rVV10": [14.5, 14.5], "r²SCAN": [15.2, 15.2], "PBEsol": [15.1, 15.1], "LDA": [15.3, 15.3]}, "reversed_state's_energy_meV_per_formula_unit": {"r²SCAN+rVV10": -0.1, "r²SCAN": -0.1, "PBEsol": -0.1, "LDA": -0.1}, "r²SCAN+rVV10": {"anions'_mean_travel_against_the_cations_A": 0.694, "effective_charge_of_an_anion_over_that_travel_e": -2.01, "images": {"charge_switched_uC_per_cm2": [0.0, 8.2, 18.7, 31.8, 47.3, 64.5, 81.6, 97.2, 110.4, 120.9, 129.1], "energy_meV_per_formula_unit": [0.0, 7.4, 32.8, 72.9, 111.1, 127.7, 111.4, 73.1, 32.8, 7.3, -0.1], "largest_force_left_eV_per_A": 0.07}}, "top": {"r²SCAN+rVV10": {"a_b_c_A": [5.311, 5.016, 5.011], "volume_per_cation_site_A3": 33.37, "by_element": {"Sr": {"coordination": 6.1, "bond_A": 2.454, "bader_charge_e": 1.59}, "Zr": {"coordination": 6.0, "bond_A": 2.124, "bader_charge_e": 2.67}, "O": {"coordination": 3.0, "bond_A": 2.114, "bader_charge_e": -1.34}}, "mean_anion_shifts_from_fluorite_A": {"tetragonal_along_a": 0.356, "polar_along_c": 0.616, "antipolar_along_c": 0.616}}, "gap_eV": {"r²SCAN+rVV10": 3.75, "HSE06": 4.82}}}}, "easiest_uniform_route": {"r²SCAN+rVV10": "by the tetragonal structure", "r²SCAN": "by the tetragonal structure", "PBEsol": "by the tetragonal structure", "LDA": "by the tetragonal structure", "HSE06": "by the tetragonal structure"}, "lowest_free_path_found": {"search": "PET-MAD relaxed 14 paths, towards 3 reversed states. The one that was kept, by its r²SCAN+rVV10 top, began as the route by the tetragonal structure, taken as a moving front. It has 2 high summits in PET-MAD, of which r²SCAN+rVV10 refined 1.", "barrier_meV_per_formula_unit": {"r²SCAN+rVV10": 28.5, "HSE06": 26.8}, "r²SCAN+rVV10": {"barrier_eV_per_cell": 0.91, "barrier_over_the_lowest_uniform_one": 0.75, "rows_of_oxygen_at_the_top": {"under a fifth of the way": 0, "on their way": 4, "over four fifths of the way": 4}}, "top": {"r²SCAN+rVV10": {"a_b_c_A": [5.235, 5.105, 5.112], "volume_per_cation_site_A3": 34.16, "by_element": {"Sr": {"coordination": 7.5, "bond_A": 2.481, "bader_charge_e": 1.6}, "Zr": {"coordination": 6.5, "bond_A": 2.142, "bader_charge_e": 2.69}, "O": {"coordination": 3.3, "bond_A": 2.145, "bader_charge_e": -1.35}}, "mean_anion_shifts_from_fluorite_A": {"tetragonal_along_a": 0.298, "polar_along_c": -0.101, "antipolar_along_c": -0.076}}, "gap_eV": {"r²SCAN+rVV10": 4.39, "HSE06": 5.52}}}, "changes": {"from": "ZrO2, stress-free", "the barrier to uniform reversal by the tetragonal structure, in meV per formula unit": {"r²SCAN+rVV10": -4.4, "r²SCAN": -4.4, "PBEsol": -5.6, "LDA": -5.7, "HSE06": -6.2, "methods_agree_on_the_sign": "yes"}, "the barrier to uniform reversal with the layers changing roles, in meV per formula unit": "Not compared, as the two cases' bands pass by different structures halfway.", "the barrier to uniform reversal across the cation planes, in meV per formula unit": {"r²SCAN+rVV10": -1.1, "r²SCAN": -2.8, "PBEsol": -2.1, "LDA": -0.5, "HSE06": -4.6, "methods_agree_on_the_sign": "too close to tell"}, "the barrier on the lowest free path found, in meV per formula unit": {"r²SCAN+rVV10": -13.7, "HSE06": -14.1, "methods_agree_on_the_sign": "yes among these, but there is no value in r²SCAN, PBEsol and LDA", "note": "The two paths differ in kind, as only one has its rows in step at its top."}, "the polarisation that reverses by the tetragonal structure, in μC/cm²": {"r²SCAN+rVV10": -5.7, "r²SCAN": -5.5, "PBEsol": -5.7, "LDA": -6.1, "methods_agree_on_the_sign": "yes"}, "the polarisation that reverses across the cation planes, in μC/cm²": {"r²SCAN+rVV10": -2.0, "r²SCAN": -1.9, "PBEsol": -1.6, "LDA": -1.5, "methods_agree_on_the_sign": "yes"}}, "r²SCAN+rVV10_structure_at_the_top_by_the_tetragonal_structure": {"cell_A": [[10.498, 0.0, 0.0], [0.0, 10.211, 0.0], [0.0, 0.0, 10.225]], "fractional_positions": {"Sr": "0.9920 0.9969 0.0180", "Zr": "0.9957 0.0057 0.5297; 0.0063 0.2387 0.2725; 0.0093 0.2491 0.7768; 0.9938 0.5062 0.0284; 0.9943 0.4959 0.5168; 0.0043 0.7495 0.2796; 0.0230 0.7317 0.7610; 0.2543 0.0025 0.2726; 0.2623 0.0119 0.7813; 0.2392 0.2472 0.0269; 0.2416 0.2479 0.5264; 0.2562 0.5054 0.2790; 0.2666 0.5092 0.7827; 0.2374 0.7455 0.0316; 0.2477 0.7550 0.5243; 0.4920 0.0069 0.0298; 0.4895 0.0073 0.5275; 0.5038 0.2455 0.2768; 0.5103 0.2547 0.7775; 0.4901 0.5091 0.0326; 0.4910 0.5053 0.5257; 0.5086 0.7452 0.2839; 0.5168 0.7487 0.7788; 0.7545 0.0050 0.2775; 0.7447 0.0167 0.7650; 0.7388 0.2428 0.0279; 0.7444 0.2533 0.5212; 0.7582 0.5021 0.2760; 0.7648 0.5103 0.7787; 0.7390 0.7423 0.0380; 0.7531 0.7533 0.5290", "O": "0.1457 0.1219 0.1537; 0.1027 0.1160 0.3979; 0.1472 0.1108 0.6425; 0.1199 0.1300 0.8867; 0.0771 0.3536 0.1214; 0.1595 0.3636 0.3783; 0.0826 0.3534 0.6215; 0.1710 0.3671 0.8762; 0.1424 0.6050 0.1463; 0.1052 0.6191 0.3991; 0.1527 0.6178 0.6505; 0.1150 0.6173 0.8997; 0.1016 0.8464 0.1427; 0.1619 0.8646 0.3813; 0.0919 0.8550 0.6205; 0.1540 0.8640 0.8741; 0.3918 0.1383 0.1493; 0.3524 0.1330 0.3989; 0.3951 0.1409 0.6500; 0.3613 0.1417 0.9014; 0.3315 0.3982 0.1230; 0.4118 0.3914 0.3761; 0.3324 0.3975 0.6245; 0.4232 0.4031 0.8735; 0.3902 0.6416 0.1507; 0.3556 0.6340 0.3987; 0.4053 0.6420 0.6484; 0.3633 0.6443 0.8994; 0.3363 0.8993 0.1185; 0.4101 0.8882 0.3811; 0.3396 0.8967 0.6276; 0.4245 0.8998 0.8707; 0.6377 0.1097 0.1466; 0.6023 0.1168 0.3960; 0.6410 0.1295 0.6431; 0.6041 0.1210 0.8962; 0.5803 0.3548 0.1237; 0.6606 0.3601 0.3747; 0.5861 0.3693 0.6278; 0.6734 0.3616 0.8727; 0.6373 0.6120 0.1567; 0.6072 0.6187 0.4059; 0.6557 0.6315 0.6566; 0.6126 0.6208 0.9058; 0.5831 0.8560 0.1311; 0.6601 0.8628 0.3875; 0.5988 0.8794 0.6413; 0.6910 0.8707 0.8901; 0.8755 0.1465 0.1585; 0.8538 0.1258 0.4054; 0.8942 0.1342 0.6480; 0.8515 0.1383 0.8889; 0.8270 0.4026 0.1115; 0.9085 0.3840 0.3721; 0.8330 0.3950 0.6220; 0.9246 0.4074 0.8647; 0.8930 0.6317 0.1530; 0.8530 0.6283 0.4020; 0.9046 0.6266 0.6442; 0.8671 0.6597 0.8968; 0.8357 0.8771 0.1448; 0.9067 0.8807 0.3950; 0.8536 0.8814 0.6586"}}, "notes_on_the_results": {"doubts": ["r²SCAN+rVV10 found no saddle near the free path's top, which was only relaxed across PET-MAD's path, and wasn't relaxed in other functionals."]}, "run_times": ["tighter r²SCAN+rVV10 relaxations of the phases in our DFT code, 4 runs (95 atoms): 69 to 136 s each on 8 vCPUs (Intel Xeon).", "one route's r²SCAN+rVV10 relaxations and elastic bands in our DFT code, with starts and steps from PET-MAD, 2 runs (95 atoms): 779 to 926 s each on 4 vCPUs (AMD EPYC).", "one route's r²SCAN+rVV10 relaxations and elastic bands in our DFT code, with starts and steps from PET-MAD (95 atoms): 1,624 s on 8 vCPUs (AMD EPYC).", "a search for paths with PET-MAD, and its r²SCAN+rVV10 saddles in our DFT code, 2 runs (95 atoms): 1,019 to 1,196 s each on 16 vCPUs (AMD EPYC).", "r²SCAN+rVV10 single points in our DFT code, with a search for lower electronic states and Bader charges (95 atoms): 447 s on 16 vCPUs (AMD EPYC).", "the phases, bands and saddle relaxed again in r²SCAN, in our DFT code, with steps from PET-MAD (95 atoms): 918 s on 8 vCPUs (AMD EPYC).", "tighter r²SCAN relaxations of the phases in our DFT code (95 atoms): 321 s on 8 vCPUs (Intel Xeon).", "r²SCAN single points in our DFT code, with a search for lower electronic states (95 atoms): 188 s on 16 vCPUs (AMD EPYC).", "the phases, bands and saddle relaxed again in PBEsol, in our DFT code, with steps from PET-MAD (95 atoms): 635 s on 8 vCPUs (AMD EPYC).", "tighter PBEsol relaxations of the phases in our DFT code (95 atoms): 153 s on 8 vCPUs (Intel Xeon).", "PBEsol single points in our DFT code, with a search for lower electronic states (95 atoms): 47 s on 16 vCPUs (AMD EPYC).", "the phases, bands and saddle relaxed again in LDA, in our DFT code, with steps from PET-MAD (95 atoms): 1,055 s on 8 vCPUs (AMD EPYC).", "tighter LDA relaxations of the phases in our DFT code (95 atoms): 216 s on 8 vCPUs (Intel Xeon).", "LDA single points in our DFT code, with a search for lower electronic states (95 atoms): 53 s on 16 vCPUs (AMD EPYC).", "HSE06 single points in our DFT code, with a search for lower electronic states (95 atoms): 70 s on one H200.", "r²SCAN+rVV10 single points in our DFT code, with a search for lower electronic states and Berry phases (95 atoms): 1,121 s on 16 vCPUs (Intel Xeon).", "r²SCAN single points in our DFT code, with a search for lower electronic states and Berry phases (95 atoms): 796 s on 16 vCPUs (AMD EPYC).", "PBEsol single points in our DFT code, with a search for lower electronic states and Berry phases (95 atoms): 192 s on 16 vCPUs (AMD EPYC).", "LDA single points in our DFT code, with a search for lower electronic states and Berry phases (95 atoms): 164 s on 16 vCPUs (AMD EPYC).", "HSE06 single points in our DFT code, with a search for lower electronic states (95 atoms): 12 s on one H100."]}